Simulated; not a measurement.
{"formula": "Ca3SiO", "space_group": "Imma", "property": "point defect", "of": {"defect": "N on Si's site"}, "method": {"name": "DD-RSH-CAM supercell at one k-point, with the atoms held where r²SCAN left them after a search in PBEsol, and corrected for its size", "program": "VASP 6.6.1, with our DFT code for the band gap and the permittivities, and pydefect 0.10.1 for the correction", "known_error": "Seventeen donors' levels were 0.19 eV from measured ones on average, but the six deeper than 0.1 eV were 0.4 off and the worst 1.7."}, "notes": ["Those differ slightly, which adds to the error of any difference between the runs, and can by itself fail a check.", "Only the nearest neighbours are listed, so longer bonds may be left out.", "In our tests on nine oxides of Zn, Cd or main-group metals, DD-RSH-CAM's gap was always wider than the measured one, by 0.7 eV on average. So this gap may be too wide, and levels may lie nearer one edge or both than is given.", "The remaining notes are on the crystal's structure and ground state.", "A measured crystal that otherwise matches it is reported with a distortion to a lower symmetry, which the calculated one lacks."], "caution": "Some of these results are doubtful; see the notes after them.", "structure": {"cell": {"a": 6.636, "b": 9.387, "c": 6.659}, "sites": [["Ca", "4e", 0, 0.25, 0.0361], ["Ca", "8g", 0.25, 0.5184, 0.25], ["Si", "4e", 0, 0.25, 0.501], ["O", "4a", 0, 0, 0]], "relaxed_in": "r²SCAN", "starting_structure": "a calculated one from the Materials Project"}, "values": {"host_band_gap_eV": 0.5, "stable_charges": [1, 0], "transition_levels": [{"charges": "+1/0", "above_valence_band_eV": 0.39, "below_conduction_band_eV": 0.11}]}, "ground_state": {"method": "r²SCAN", "program": "our DFT code", "energy_above_hull_meV_per_atom": 0, "magnetic_order": "none"}, "notes_on_the_results": {"notes": ["Charges from +1 to −1 were calculated, in a supercell of 60 atoms whose images lie 11.5 Å apart. There, at one mean-value k-point, away from Γ, VASP relaxed ten defect structures with PBEsol, and then, with r²SCAN, the best at each charge that the defect held. A relaxation stops, often at its first step in the second functional, once it is predicted to gain under 4 meV more in the first or 8 meV in the second, and that gain is counted. One that runs out of steps may have up to 50 meV left. The size correction (after Kumagai and Oba) uses a static permittivity of 28 to 32 by axis, from our DFT code's perturbation theory with r²SCAN. That functional gives this crystal a direct gap of only 0.30 eV, so the permittivity is a rough one, from a coarse k-mesh that avoids the points of high symmetry.", "VASP then ran DD-RSH-CAM on three of the defect's structures and on the perfect cell, with the atoms held. Those are the states that were stable in r²SCAN or might become so, and the hybrid hasn't tested any other charge. The valence-band top is the perfect cell's highest level, moved by r²SCAN's step from its k-point to the true top, and the gap of 0.5 eV is DD-RSH-CAM's by our DFT code. DD-RSH-CAM's share of exact exchange falls from 100% at short range to 7% at long range, which is the inverse of the crystal's electronic permittivity, and is half way between at 0.4 Å.", "As the Fermi level rises through the gap, the defect's charge goes from +1 to 0. (+1/0) lies 0.39 eV above the valence-band top and 0.11 eV below the conduction-band bottom. No negative state was found to be stable in the gap (though the crossing (0/−1) lies only 0.37 eV inside the conduction band).", "Counting from the valence-band top, the study from r²SCAN's energies, in HSE06's gap of 0.6 eV, has (+1/0) at 0.46 eV. That puts (+1/0) 0.13 eV below HSE06's conduction-band bottom.", "At a charge of +1, it has 5 Ca at 2.44 to 2.47 Å, where Si had 12 Ca at 3.10 to 3.56 Å (of which 7 Ca are now 3.86 to 4.45 Å away), and lies 1.2 Å off the site. At a charge of 0, with one unpaired electron and 54% of the atoms' spin on one N, it has 5 Ca at 2.34 to 2.39 Å, where Si had 12 Ca at 3.10 to 3.56 Å (of which 7 Ca are now 3.93 to 4.61 Å away), and lies 1.4 Å off the site.", "The remaining notes are on the crystal's structure and ground state.", "In r²SCAN, a gap as narrow as this crystal's is often half the real one, or less."]}, "run_times": {"this_property": ["Our DFT code, r²SCAN DFPT permittivity and Born charges with their ground state (10 atoms, 192 k-points, 2,592-point k-mesh for the density and further k-points of its own for the field's response): 2.2 min on 16 vCPUs (AMD EPYC).", "Our DFT code, RPA@r²SCAN dielectric matrix at one q-point with its ground state (10 atoms, 4 k-points, 865 empty bands, 150 eV screening cutoff): 13 s on 16 vCPUs (AMD EPYC).", "Our DFT code, DD-RSH-CAM single point (10 atoms, 4×4×4 k-mesh): 35 s on 16 vCPUs (AMD EPYC).", "Our DFT code, r²SCAN single point (10 atoms, 48 k-points): 4 s on 4 vCPUs (AMD EPYC).", "Our DFT code, HSE06 single point (10 atoms, 4×4×4 k-mesh): 19 s on 16 vCPUs (AMD EPYC).", "Our DFT code, r²SCAN single point with band energies (10 atoms, 108 k-points, bands at 4 k-points): 10 s on 4 vCPUs (AMD EPYC).", "Our DFT code, r²SCAN DFPT permittivity and Born charges with their ground state (10 atoms, 48 k-points): 64 s on 16 vCPUs (AMD EPYC).", "Our DFT code, r²SCAN DFPT Γ-point phonons with their ground state (10 atoms, 48 k-points): 5.3 min on 16 vCPUs (AMD EPYC).", "pydefect, finite-size charge corrections, 11 runs: 1 to 3 s each on 4 vCPUs (AMD EPYC), summing to 20 s.", "Its runs, timed or not, include those on the perfect crystal, and the semilocal search for the defect's structures."]}}